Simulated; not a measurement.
{"formula": "Fe2Rh5Pd", "space_group": "I4/mmm", "property": "Bader charges", "method": {"name": "r²SCAN, with Bader's analysis of the density", "program": "our DFT code", "known_error": "In our tests on over 100 crystals, our DFT code's and VASP's mean charges of an element differed by 0.01 e in the median, and by about 0.3 e at most, in perchlorates, where our DFT code's match a calculation with all the electrons."}, "notes": ["A Bader charge is not an oxidation state: in a salt it's usually smaller, and in an alloy it also counts how the atoms share the space.", "Our own script averages the atoms' charges, and gives any maximum of the density on a bond between two like atoms of a non-metal or metalloid to those atoms.", "Electrons between the atoms, as in an electride, count as an atom's unless the density has a maximum there.", "The remaining notes are on the crystal's structure and ground state.", "r²SCAN puts the magnetic metals Cr, Fe and Co too low in energy beside many of their compounds, so one that has been made can seem unstable, most of all where that element is among its competing phases.", "r²SCAN can give a metal moments that are too large, or that the real one lacks, and can choose the wrong order."], "values": {"mean_charges_e": {"Fe": 0.79, "Rh": -0.26, "Pd": -0.29}, "mean_basin_volumes_Å3": {"Fe": 10.0, "Rh": 14.9, "Pd": 14.6}}, "structure": {"cell": {"a": 5.373, "c": 7.555}, "sites": [["Fe", "4c", 0, 0.5, 0], ["Rh", "2a", 0, 0, 0], ["Rh", "8f", 0.25, 0.25, 0.25], ["Pd", "2b", 0, 0, 0.5]], "relaxed_in": "r²SCAN", "starting_structure": "a calculated one from the Alexandria database"}, "ground_state": {"method": "r²SCAN", "program": "our DFT code", "energy_above_hull_meV_per_atom": 41, "magnetic_order": "ferromagnetic"}, "run_times": {"this_property": ["Our DFT code, r²SCAN single point with Bader charges (8 atoms, 1,024 k-points, spin-polarised): 85 s on 4 vCPUs (AMD EPYC)."]}}